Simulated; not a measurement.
{"formula": "LaTiSi3", "space_group": "P6_3/mmc", "property": "Bader charges", "method": {"name": "r²SCAN, with Bader's analysis of the density", "program": "our DFT code", "known_error": "In our tests on over 100 crystals, our DFT code's and VASP's mean charges of an element differed by 0.01 e in the median, and by about 0.3 e at most, in perchlorates, where our DFT code's match a calculation with all the electrons."}, "notes": ["A Bader charge is not an oxidation state: in a salt it's usually smaller, and in an alloy it also counts how the atoms share the space.", "Our own script averages the atoms' charges, and gives any maximum of the density on a bond between two like atoms of a non-metal or metalloid to those atoms.", "Electrons between the atoms, as in an electride, count as an atom's unless the density has a maximum there."], "structure": {"cell": {"a": 6.155, "c": 5.888}, "sites": [["La", "2c", "1/3", "2/3", 0.25], ["Ti", "2a", 0, 0, 0], ["Si", "6h", 0.7979, 0.5958, 0.25]], "relaxed_in": "r²SCAN", "starting_structure": "a calculated one from the Alexandria database"}, "values": {"mean_charges_e": {"La": 1.51, "Ti": 1.21, "Si": -0.91}, "mean_basin_volumes_Å3": {"La": 20.7, "Ti": 11.2, "Si": 21.6}}, "ground_state": {"method": "r²SCAN", "program": "our DFT code", "energy_above_hull_meV_per_atom": 25, "magnetic_order": "none"}, "run_times": {"this_property": ["Our DFT code, r²SCAN single point with Bader charges (10 atoms, 576 k-points): 24 s on 4 vCPUs (AMD EPYC)."]}}